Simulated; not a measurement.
{"formula": "RbLi2YCl6", "space_group": "R-3", "property": "spin–orbit splittings at the band edges", "method": {"name": "r²SCAN with spin–orbit coupling", "program": "dft", "known_error": "In our tests on 11 semiconductors with no atom heavier than tellurium, r²SCAN's split-off energies were typically 5% under the measured ones (in Carrier and Wei, arXiv:cond-mat/0403409), while its gaps are usually too narrow, and its spin splittings have had only one test against measurement (Sakano et al., arXiv:1205.3005)."}, "notes": ["The bands, and so the gap, were made self-consistent with spin–orbit coupling, with no atom moved.", "The crystal has an inversion, which with time reversal keeps every level twofold, so no band's spins are split.", "Coordinates of k are in the reciprocal axes of the conventional cell.", "The remaining notes are on the crystal's structure and ground state.", "The gap of a halide in r²SCAN+rVV10 is typically 25 to 35% too narrow, by our tests."], "caution": "Some of these results are doubtful; see the notes after them.", "values": {"r²SCAN_gap_without_the_coupling_eV": 5.79, "r²SCAN_gap_with_the_coupling_eV": 5.74, "valence_top_at": "Γ", "conduction_bottom_at": "zone-boundary point k = (0, 0.5, 1)", "valence_spin_splitting_meV": 0, "valence_spin_splitting_coefficient_α_eV_Å": 0, "conduction_spin_splitting_meV": 0, "conduction_spin_splitting_coefficient_α_eV_Å": 0}, "structure": {"cell": {"a": 6.509, "c": 23.303}, "sites": [["Rb", "3a", 0, 0, 0], ["Li", "6c", 0, 0, 0.1709], ["Y", "3b", 0, 0, 0.5], ["Cl", "18f", -0.0011, 0.3387, 0.5615]], "relaxed_in": "r²SCAN+rVV10", "starting_structure": "a calculated one from the Alexandria database"}, "ground_state": {"method": "r²SCAN+rVV10", "program": "dft", "energy_above_hull_meV_per_atom": 34, "magnetic_order": "none"}, "notes_on_the_results": {"notes": ["Without the coupling, the conduction edge at the zone-boundary point k = (0, 0.5, 1) has three levels within 262 meV. With it, the second pair of levels there lies 145 meV higher than the first, and the third 271 meV higher. The closest fit to one threefold level has a split-off energy of 60 meV. That doesn't count as a value, since unrelated levels can fit an energy so far under their spread by chance.", "Without the coupling, the valence edge isn't a threefold level that lies clear of the other bands, so it gets no split-off energy."]}, "run_times": {"this_property": ["r²SCAN single point, 2 runs (10 atoms): 6 s (36 k-points) and 17 s (196 k-points) on 4 vCPUs (Intel Xeon).", "r²SCAN single point with band energies, 3 runs (10 atoms, 36 k-points): from 10 s (bands at 15 k-points) to 15 s (bands at 51 k-points) on 4 vCPUs (Intel Xeon), summing to 38 s.", "r²SCAN+SOC single point with band energies (10 atoms, 36 k-points, with a search for the band edges over many further k-points): 7 s on 16 vCPUs (Intel Xeon).", "Together these used 5.9 vCPU-minutes."]}}